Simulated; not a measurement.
{"formula": "MnAu6Zn", "space_group": "C2/m", "property": "relaxed structure and formation energy", "method": {"name": "r²SCAN", "program": "our DFT code", "known_error": "On magnetic metals in our tests, it missed measured formation enthalpies by 0.08 eV per atom and volumes by 2% on average. Its competing phases and elements may have used any of our builds. Put on one zero, their energies agreed within 0.13 meV per atom in nine of ten, but about one magnetic run in fifty ended in another state."}, "notes": ["The values with spin–orbit coupling rest on a further run, with no atom moved and the spins started along c. All the others leave it out. In our tests on six compounds, our DFT code and VASP differed by 0.01 eV per atom on average in the coupling's effect on the formation energy.", "The hull is built from a list of measured and predicted phases of these elements, in the same method. Most of those were relaxed by a learned potential and then loosely by DFT, which in a few left the potential's cell as it was.", "In our tests the cohesive energies of 22 transition metals missed by 0.4 eV per atom on average, and a compound carries its elements' errors in proportion.", "The states at the Fermi level are averaged over about 0.1 eV.", "A label such as Au1 counts that element's sites, in the structure's order.", "The formation energy is relative to antiferromagnetic δ-Mn (lower in r²SCAN than its usual form), fcc Au and hcp Zn.", "Our list of phases has no other structure of this formula, so none was compared.", "r²SCAN can give a metal moments that are too large, or that the real one lacks, and can choose the wrong order."], "structure": {"cell": {"a": 9.179, "b": 4.077, "c": 7.973, "beta": 115.54}, "sites": [["Mn", "2a", 0, 0, 0], ["Au", "4i", 0.2534, 0, 0.876], ["Au", "4i", 0.2403, 0, 0.3717], ["Au", "4i", 0.5039, 0, 0.7438], ["Zn", "2c", 0, 0, 0.5]], "relaxed_in": "r²SCAN", "before_relaxation": {"source": "a calculated one from the Alexandria database", "space_group": "C2/m", "cell": {"a": 9.322, "b": 3.943, "c": 8.397, "beta": 116.35}, "sites": [["Mn", "2a", 0, 0, 0], ["Au", "4i", 0.2571, 0, 0.8808], ["Au", "4i", 0.2575, 0, 0.3767], ["Au", "4i", 0.4978, 0, 0.748], ["Zn", "2c", 0, 0, 0.5]]}}, "values": {"formation_energy_eV_per_atom": -0.174, "energy_above_hull_meV_per_atom": 19, "cohesive_energy_eV_per_atom": 3.33, "band_gap_eV": 0.0, "states_at_fermi_level_per_eV_per_atom": 0.32, "unenhanced_sommerfeld_coefficient_mJ_per_K2_per_mol_of_atoms": 0.76, "density_g_per_cm3": 16.06, "volume_Å3_per_atom": 16.82, "magnetic_order": "antiferromagnetic", "kind_of_order_is_decided_in_this_method": true, "net_moment_μB_per_formula_unit": 0.0, "formation_energy_with_spin_orbit_eV_per_atom": -0.184, "band_gap_with_spin_orbit_eV": 0.0, "states_at_fermi_level_with_spin_orbit_per_eV_per_atom": 0.34, "dimensions_of_bonding": 3, "is_polar": false, "nearest_neighbours_Å": {"Au–Zn": 2.8, "Mn–Au": 2.83, "Au–Au": 2.84}, "neighbours": {"Mn": "12 Au (2 at 2.83, 6 at 2.89 and 4 at 2.90 Å) [cuboctahedron]", "Au1": "8 Au at 2.86 to 2.91 Å, 3 Mn at 2.89 Å and 1 Zn at 2.90 Å [cuboctahedron]", "Au2": "3 Zn (1 at 2.80 and 2 at 2.96 Å), 1 Mn at 2.83 Å and 8 Au at 2.84 to 2.91 Å [cuboctahedron]", "Au3": "2 Zn at 2.81 Å, 8 Au at 2.87 to 2.91 Å and 2 Mn at 2.90 Å [cuboctahedron]", "Zn": "12 Au at 2.80 to 2.96 Å [cuboctahedron]"}, "shortest_distances_of_other_pairs_Å": {"Mn–Zn": 3.99}, "lowest_mixture_of_other_formulas": [{"formula": "Au3Zn", "space_group": "Cmce", "share_of_atoms": 0.5, "formation_energy_eV_per_atom": -0.149, "structure_is_from": "the Materials Project"}, {"formula": "MnAu4", "space_group": "I4/m", "share_of_atoms": 0.312, "formation_energy_eV_per_atom": -0.199, "structure_is_from": "the Materials Project"}, {"formula": "MnAu2", "space_group": "I4/mmm", "share_of_atoms": 0.188, "formation_energy_eV_per_atom": -0.299, "structure_is_from": "the Materials Project"}], "energy_above_that_mixture_meV_per_atom": 19}, "notes_on_the_results": {"notes": ["DFT reaches this structure both by itself and after a learned potential has taken the relaxation's first steps. No distortion of lower symmetry was looked for, except any that an order of spins or orbitals brings, so the crystal may be unstable against one."]}, "run_times": {"relaxation_and_ground_state": ["The learned potential PET-OMat, first guess at the structure, which DFT may not use (8 atoms): 9 s on 4 vCPUs (Intel Xeon).", "Our DFT code, r²SCAN single point, 5 runs (8 atoms, spin-polarised): from 12 s (72 k-points) to 24 s (240 k-points, light settings) on 4 vCPUs (Intel Xeon), summing to 93 s.", "Our DFT code, r²SCAN single point, 9 runs (spin-polarised): from 8 s (8 atoms, 384 k-points, light settings) to 3.1 min (32 atoms, 96 k-points, light settings) on 16 vCPUs, summing to 6.8 min.", "Our DFT code, r²SCAN relaxation, 7 runs (spin-polarised): from 10 s (8 atoms, 120 k-points, 4 steps) to 84 s (16 atoms, 405 k-points, 6 steps) on 16 vCPUs, summing to 4.8 min.", "Our DFT code, r²SCAN single point with band energies (16 atoms, 405 k-points, bands at 233 k-points, spin-polarised): 2.1 min on 16 vCPUs (Intel Xeon).", "Our DFT code, r²SCAN single point with density of states (16 atoms, 98 k-points, 784-point k-mesh for the density of states, spin-polarised): 39 s on 16 vCPUs (Intel Xeon).", "Our DFT code, r²SCAN+SOC single point with density of states (16 atoms, 98 k-points, 784-point k-mesh for the density of states): 5.7 min on 16 vCPUs (Intel Xeon).", "Together these used 5.5 vCPU-hours."]}}